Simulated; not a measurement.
{"formula": "Fe2TiO4", "space_group": "Imma", "property": "relaxed structure and ground state", "method": {"name": "PBE+D3", "program": "dft", "in_general": "The crystal is relaxed with density functional theory in a plane-wave PAW code, using PBE+D3, with spin. That is PBE, a GGA functional, with the D3(BJ) correction for dispersion forces. DFT starts from a learned potential's guess (PET-MAD or PET-OMat) where that lies near the starting structure, and from the starting structure too where the guess goes far. A few collinear magnetic orders are tried wherever a moment survives, and the relaxation keeps the starting symmetry unless such an order lowers it. All this is at 0 K, for perfectly ordered crystals, without zero-point energy, spin–orbit coupling or a Hubbard U.", "caveats": ["The ground state's runs didn't search the filling of the open d or f shell, so a state of lower energy, perhaps with a gap, may have been missed.", "The real crystal is a cubic inverse spinel, with Ti and Fe mixed on the octahedral sites. This is an ordered model of it, in Imma, whose a and b axes lie at 45° to the cube's."]}, "caution": "Some of these results are doubtful; see the notes after them.", "values": {"volume_Å3_per_atom": 10.58, "density_g_per_cm3": 5.01, "formation_energy_eV_per_atom": -1.86, "band_gap_eV": 0.0, "magnetic_order": "ferrimagnetic", "net_spin_moment_μB_per_formula_unit": 0.18, "largest_atomic_spin_moment_μB": 3.15}, "structure": {"cell": {"a": 5.81, "b": 5.993, "c": 8.506}, "sites": [["Fe", "4c", 0.25, 0.25, 0.25], ["Fe", "4e", 0, 0.25, 0.6358], ["Ti", "4a", 0, 0, 0], ["O", "8h", 0, 0.0077, 0.2346], ["O", "8i", 0.234, 0.25, 0.0036]], "relaxed_in": "PBE+D3", "starting_structure": "a guess, made by putting its elements into the structure of NiFe2O4 from the Materials Project", "before_relaxation": {"space_group": "Imma", "cell": {"a": 6.054, "b": 6.057, "c": 8.507}, "sites": [["Fe", "4c", 0.25, 0.25, 0.25], ["Fe", "4e", 0, 0.25, 0.6225], ["Ti", "4a", 0, 0, 0], ["O", "8h", 0, 0.0135, 0.2477], ["O", "8i", 0.2404, 0.25, 0.0084]]}}, "notes_on_the_results": {"notes": ["Relaxed Fe₂TiO₄: space group Imma, 14 atoms in the primitive cell, 10.58 Å³ per atom, 5.01 g/cm³", "Neighbours: Fe1 has 6 O (4 at 2.06 and 2 at 2.10 Å) [FeO₆ octahedron, angles 85 to 95°]. Fe2 has 4 O (2 at 1.90 and 2 at 1.95 Å) [FeO₄ tetrahedron]. Ti has 6 O (2 at 2.00 and 4 at 2.02 Å) [TiO₆ octahedron, angles 84 to 96°]. O1 has 3 Fe (1 at 1.90 and 2 at 2.06 Å) and 1 Ti at 2.00 Å. O2 has 2 Fe at 1.95 and 2.10 Å and 2 Ti at 2.02 Å. The shortest Fe–Fe distance is 2.90 Å, Fe–Ti 2.98 Å and Ti–Ti 3.00 Å.", "DFT ends in this structure both from the starting structure and from a learned potential's guess.", "Formation energy: −1.860 eV per atom, from ferromagnetic bcc Fe (space group Im-3m), ω-Ti (space group P6/mmm; PBE+D3 puts this form 15 meV per atom lower than hcp Ti) and O₂ molecules.", "D3's coefficients for Fe aren't steady in this crystal. As its lengths go from 85% to 102%, their change moves D3's energy by 51 meV per atom, by the program s-dftd3. In our tests of HSE06+D3, crystals in which it moved by over 8 meV per atom typically came out 2% larger in volume than in r²SCAN+rVV10, and others 3% smaller. So this cell and its energy may be false.", "Magnetism: ferrimagnetic, with a net moment of 0.18 μB per formula unit (μ₀M = 0.028 T). Spins are parallel out to 2.90 Å, and opposed in all of the Fe1–Fe2 pairs at 3.47 Å and in none of the Fe2–Fe2 pairs at 3.49 Å. The moments within atomic spheres, whose radii are about 0.4 of each atom's shortest bond and so grow with it, are Fe1 −3.15, Fe2 3.09, Ti −0.03 μB.", "This is the lowest state found from 14 collinear starts. On the structure relaxed from parallel spins, rougher runs with fewer k-points give the states these energies in meV per Fe, by the share of pairs that are opposed: this order (none of Fe1–Fe1 at 2.96 Å, all of Fe1–Fe2 at 3.48 Å and all at 3.57 Å), −66; none of Fe1–Fe1 at 2.96 Å, all of Fe1–Fe2 at 3.48 Å and none at 3.57 Å, −48; none of Fe1–Fe1 at 2.96 Å, half of Fe1–Fe2 at 3.48 Å and all at 3.57 Å, −35; all of Fe1–Fe1 at 2.96 Å, half of Fe1–Fe2 at 3.48 Å and half at 3.57 Å, −18.8; parallel, 0. With each relaxed and with the full k-points, this state lies 91 meV per Fe below parallel spins. The list leaves out further states, from −33 up.", "Band gap (PBE+D3): none, so it is a metal. The density of states at the Fermi level, averaged over about 0.1 eV, is 0.90 per eV per atom. Its spin polarisation is 10%, in favour of the minority spin."], "on_the_method": {"caveats": ["D3's coefficients for Fe aren't steady in this crystal. As its lengths go from 85% to 102%, their change moves D3's energy by 51 meV per atom, by the program s-dftd3. In our tests of HSE06+D3, crystals in which it moved by over 8 meV per atom typically came out 2% larger in volume than in r²SCAN+rVV10, and others 3% smaller. So this cell and its energy may be false.", "D3's coefficients change steeply with this crystal's size, which may have given it a false cell, energy, modulus or magnetic order."]}}, "run_times": {"this_calculation": ["The learned potential PET-OMat, first guess at the structure, which DFT may not use (14 atoms): 14 s on 4 vCPUs (AMD EPYC).", "PBE+D3 single point, 12 runs: from 15 s (14 atoms, 5×5×5 k-mesh, light settings) to 4.5 min (28 atoms, 64 k-points, spin-polarised, light settings) on 4 vCPUs (Intel Xeon), summing to 15 min.", "PBE+D3 single point, 7 runs (spin-polarised): from 18 s to 54 s (both of those: 28 atoms, 64 k-points, light settings) on 16 vCPUs (Intel Xeon), summing to 3.8 min.", "PBE+D3 relaxation, 4 runs (spin-polarised): from 29 s (14 atoms, 5×5×5 k-mesh, 6 steps) to 4.1 min (28 atoms, 150 k-points, 7 steps) on 16 vCPUs (Intel Xeon), summing to 7.6 min.", "PBE+D3 single point with band energies (14 atoms, 576 k-points, bands at 244 k-points, spin-polarised): 40 s on 16 vCPUs (Intel Xeon).", "s-dftd3, D3 dispersion energies at several volumes (14 atoms): 1 s on 4 vCPUs (AMD EPYC).", "Together these used 4.2 vCPU-hours."]}}